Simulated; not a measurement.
{"formula": "WOF4", "space_group": "I4", "property": "dielectric response", "method": {"name": "r²SCAN perturbation theory for the field, and r²SCAN+rVV10 finite displacements for the vibrations, at 0 K", "program": "dft", "known_error": "In our tests against measurements, in r²SCAN, electronic permittivities under 5, in transition metals' compounds, were typically 10% off (4 crystals), and static ones under 20 were 4% off (85, mostly measured at room temperature)."}, "notes": ["The indices and the reflectance, at normal incidence, hold well below the gap and above the vibrations, and the polarisability is by Clausius and Mossotti's relation. A single permittivity is a mean over directions, and the single index and the reflectance follow from the mean electronic permittivity. The principal indices are listed lowest first, and the birefringence is their spread.", "Tensors have x along a and y in the plane of a and b, and a Born tensor is that of the atom at its site's listed position, with a row for each direction of the field.", "The listed frequencies are harmonic, at Γ and transverse, with each degenerate set given once. Stability away from Γ wasn't calculated.", "The static permittivity is for a cell that keeps its shape, so it leaves out any part from a piezoelectric strain.", "The values leave out spin–orbit coupling.", "The remaining notes are on the crystal's structure and ground state.", "In a wide-gap oxide of Ti, V, Nb, Ta, Mo or W, the gap in r²SCAN+rVV10 is typically 0 to 15% below the measured edge of absorption, by our tests.", "With spin–orbit coupling a gap in r²SCAN+rVV10 is usually too narrow, so it needn't be nearer the real one than the gap without."], "structure": {"cell": {"a": 6.317, "c": 3.955}, "sites": [["W", "2a", 0, 0, 0], ["O", "2a", 0, 0, 0.4346], ["F", "8c", 0.0857, 0.2746, 0.9186]], "relaxed_in": "r²SCAN+rVV10", "starting_structure": "a calculated one from the Materials Project"}, "values": {"static_permittivity": 4.55, "electronic_permittivity": 2.67, "ionic_permittivity": 1.88, "refractive_index": 1.64, "principal_refractive_indices": [1.567, 1.567, 1.763], "birefringence": 0.195, "reflectance_below_the_gap": 0.058, "electronic_polarisability_Å3_per_formula_unit": 6.75, "static_permittivity_tensor": [[4.01, 0, 0], [0, 4.01, 0], [0, 0, 5.62]], "electronic_permittivity_tensor": [[2.46, 0, 0], [0, 2.46, 0], [0, 0, 3.11]], "born_charges_e": [{"site": "W", "mean": 5.59, "tensor": [[5.06, -0.03, 0], [0.03, 5.06, 0], [0, 0, 6.65]]}, {"site": "O", "mean": -1.79, "tensor": [[-0.55, 0.03, 0], [-0.03, -0.55, 0], [0, 0, -4.27]]}, {"site": "F", "mean": -0.95, "tensor": [[-0.67, -0.4, 0.09], [-0.4, -1.58, 0.25], [0.11, 0.28, -0.6]]}], "infrared_active_frequencies_cm-1": [115, 189, 232, 243, 328, 663, 727, 895], "permittivity_that_each_adds": [0.0, 0.4, 0.06, 0.47, 0.18, 0.4, 0.05, 0.31], "other_optical_frequencies_cm-1": [191, 333, 650], "highest_polar_longitudinal_frequency_cm-1": 1032}, "ground_state": {"method": "r²SCAN+rVV10", "program": "dft", "energy_above_hull_meV_per_atom": 0, "magnetic_order": "none"}, "notes_on_the_results": {"notes": ["Of the 1.88 that the ions add to the mean permittivity, 0.47 comes from the vibration at 243 cm⁻¹ (kinetic energy 73% F and 26% W), 0.40 from that at 663 cm⁻¹ (86% F and 14% W) and 0.40 from that at 189 cm⁻¹ (84% F). The polar vibrations' mean frequency, weighted by what each adds and taken over inverse squares, is 284 cm⁻¹.", "The lowest optical vibration's kinetic energy is 100% F, and the highest one's 92% O."]}, "run_times": {"this_property": ["r²SCAN+rVV10 finite-difference Γ-point phonons with their ground state (6 atoms, 108 k-points): 18 s on 16 vCPUs (AMD EPYC).", "r²SCAN DFPT permittivity and Born charges with their ground state (6 atoms, 108 k-points, further k-points of its own for the field's response): 20 s on 4 vCPUs (AMD EPYC).", "Together these used 6.1 vCPU-minutes."]}}